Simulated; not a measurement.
{"formula": "BiPaV2O8", "space_group": "I-4m2", "property": "orbital make-up of the electronic states", "method": {"name": "r²SCAN, with Löwdin's projections of the states", "program": "our DFT code", "known_error": "In our tests on 61 crystals, our DFT code and VASP agreed within 0.05 eV on a centre and 1 point on a share nine times in ten, but another choice of orbitals often changes a share by 10 to 60% of itself, and typically moves a centre by 0.1 eV, or by 0.3 for an early metal's d and 0.7 for a metal's p."}, "notes": ["Our DFT code projects the states on free atoms' orbitals, made orthogonal by Löwdin's method, and our own script averages over energy, so counts and shares are approximate.", "A shell's centre is the mean energy of the middle 80% of its filled states, over all its element's atoms, and its marks are the means around their 10% and 90% points. Its count includes its share of the bonds, so a formally empty shell has one too.", "What a shell has below the lowest energy that is counted, as in the 2s bands of N, O and F, is left out, so its count can be short.", "Energies are from the Fermi level, and states are counted down to −12 eV, or −17 for Bi 6s. A shell may have gaps between its marks, so its centre is a mean and needn't be a level. Weight in a distant band can pull a mark far out, and the centre too.", "In reality the 5f states of Pa are much changed by spin–orbit coupling and by correlation, which are left out, so their figures are only a rough guide.", "Densities of states are of both spins, and are converged to about 5%, except beside narrow peaks and in dips. Those at the Fermi level are averaged over about 0.1 eV, so beside a steep edge they take in its tail.", "The rest of the states lies in shells that aren't named, such as most elements' outer s, or in no orbital, as between the atoms. Most metals' empty p shells aren't projected on, so their neighbours' counts and shares take in part of that weight.", "The d shell of Pa is wide enough to take in part of the neighbours' states, so its weight in the filled states and at the Fermi level can be too high.", "These states are calculated without spin–orbit coupling, which would split Bi 6p.", "The remaining notes are on the crystal's structure and ground state.", "Few compounds of Pa have been made, so a missing competing phase is likelier than usual.", "Without a U, r²SCAN can turn an insulating oxide or halide with moments into a metal.", "r²SCAN can give a metal moments that are too large, or that the real one lacks, and can choose the wrong order."], "caution": "The crystal's structure or ground state is in some doubt; see the notes after the results.", "values": {"filled_shells": {"Bi 6s": {"electrons_per_atom": 1.8, "centre_eV": -10.16, "lower_mark_eV": -12.1, "upper_mark_eV": -3.3}, "Bi 6p": {"electrons_per_atom": 1.1, "centre_eV": -6.99, "lower_mark_eV": -7.9, "upper_mark_eV": -4.8}, "Pa 6d": {"electrons_per_atom": 1.5, "centre_eV": -6.11, "lower_mark_eV": -7.5, "upper_mark_eV": -4.4}, "Pa 5f": {"electrons_per_atom": 1.5, "centre_eV": -4.19, "lower_mark_eV": -6.1, "upper_mark_eV": -0.4}, "V 3d": {"electrons_per_atom": 3.0, "centre_eV": -4.98, "lower_mark_eV": -7.5, "upper_mark_eV": -0.3}, "O 2p": {"electrons_per_atom": 4.8, "centre_eV": -5.28, "lower_mark_eV": -7.2, "upper_mark_eV": -3.8}}, "states_at_the_fermi_level_per_eV_per_atom": 0.12, "mean_states_per_eV_per_atom_in_ranges_from_the_fermi_level": {"−1.5 to 0 eV": 0.11, "−0.3 to 0 eV": 0.19, "0 to 0.3 eV": 0.45, "0 to 1.5 eV": 0.99}, "shares_at_the_fermi_level_percent": {"V 3d": 59, "Pa 5f": 18, "O 2p": 17, "Bi 6p": 3, "Pa 6d": 1, "the rest": 3}, "states_at_the_fermi_level_per_eV_per_atom_of_its_element": {"Bi 6s": 0.002, "Bi 6p": 0.036, "Pa 6d": 0.013, "Pa 5f": 0.25, "V 3d": 0.41, "O 2p": 0.029}}, "structure": {"cell": {"a": 7.145, "c": 6.559}, "sites": [["Bi", "2a", 0, 0, 0], ["Pa", "2c", 0, 0.5, 0.25], ["V", "2b", 0, 0, 0.5], ["V", "2d", 0, 0.5, 0.75], ["O", "8i", 0.1982, 0, 0.6829], ["O", "8i", 0.3209, 0, 0.0775]], "relaxed_in": "r²SCAN", "starting_structure": "a calculated one from the Alexandria database"}, "ground_state": {"method": "r²SCAN", "program": "our DFT code", "energy_above_hull_meV_per_atom": 82, "magnetic_order": "ferromagnetic", "kind_of_order_is_decided_in_this_method": false}, "notes_on_the_results": {"notes": ["Within 1.5 eV of the Fermi level the density of states, per eV and atom and averaged over about 0.1 eV, is highest (1.99) at +1.00 eV. It stays above half of that from +0.73 to +1.18 eV. Unaveraged, it is under 0.002, as in a gap or a very light band, from about −2.88 to −0.68 eV.", "The remaining notes are on the crystal's structure and ground state.", "The magnetic order is undecided, since the lowest states are too close to rank with confidence.", "The gap depends on the order: in r²SCAN and on the same k-points, another state, with opposed spins and no net moment, has a gap of 0.30 eV."]}, "run_times": {"this_property": ["Our DFT code, r²SCAN single point with density of states (12 atoms, 8×8×8 k-mesh, 14×14×14 k-mesh for the density of states, spin-polarised): 96 s on 16 vCPUs (Intel Xeon)."]}}